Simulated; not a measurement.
{"formula": "Ca3Ag4Sn7", "space_group": "C2/m", "property": "Bader charges", "method": {"name": "r²SCAN, with Bader's analysis of the density", "program": "our DFT code", "known_error": "In our tests on over 100 crystals, our DFT code's and VASP's mean charges of an element differed by 0.01 e in the median, and by about 0.3 e at most, in perchlorates, where our DFT code's match a calculation with all the electrons."}, "notes": ["Sites are numbered by element in the order of the structure's list, and are given only where an element's atoms differ by 0.05 e or more.", "A Bader charge is not an oxidation state: in a salt it's usually smaller, and in an alloy it also counts how the atoms share the space.", "Our own script averages the atoms' charges, and gives any maximum of the density on a bond between two like atoms of a non-metal or metalloid to those atoms.", "Electrons between the atoms, as in an electride, count as an atom's unless the density has a maximum there.", "The values leave out spin–orbit coupling.", "The remaining notes are on the crystal's structure and ground state.", "r²SCAN puts grey tin, the reference for Sn, about 0.1 eV per atom too far below white tin, the metal (against the real difference in Mehl et al., arXiv:2010.07168). So a metal's formation energy can be about 0.1 eV too high for each Sn atom, as our fit to measured intermetallics also finds, with a wide scatter. That changes its energy above the hull only where elemental Sn is a competing phase."], "values": {"mean_charges_e": {"Ca": 1.41, "Ag": -0.55, "Sn": -0.29}, "charges_of_unlike_sites_e": {"Ag1": -0.44, "Ag2": -0.67, "Sn1": -0.26, "Sn2": -0.26, "Sn3": -0.41, "Sn4": -0.2}, "mean_basin_volumes_Å3": {"Ca": 15.6, "Ag": 24.7, "Sn": 29.0}}, "structure": {"cell": {"a": 16.978, "b": 4.706, "c": 10.89, "beta": 126.71}, "sites": [["Ca", "2a", 0, 0, 0], ["Ca", "4i", 0.3051, 0, 0.3154], ["Ag", "4i", 0.1472, 0, 0.4264], ["Ag", "4i", 0.3466, 0, 0.961], ["Sn", "2c", 0, 0, 0.5], ["Sn", "4i", 0.1595, 0, 0.898], ["Sn", "4i", 0.3403, 0, 0.7086], ["Sn", "4i", 0.4906, 0, 0.2905]], "relaxed_in": "r²SCAN", "starting_structure": "a calculated one from the Alexandria database"}, "ground_state": {"method": "r²SCAN", "program": "our DFT code", "energy_above_hull_meV_per_atom": 59, "magnetic_order": "none"}, "run_times": {"this_property": ["Our DFT code, r²SCAN single point with Bader charges (14 atoms, 288 k-points): 26 s on 16 vCPUs (AMD EPYC)."]}}